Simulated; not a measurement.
{"formula": "MnPt", "space_group": "P4/mmm", "property": "relaxed structure and ground state", "method": {"name": "OFR2", "program": "VASP 6.6.1", "in_general": "The crystal is relaxed with density functional theory in VASP, a plane-wave PAW code, using OFR2, a meta-GGA functional that takes the density's Laplacian in place of the orbitals' kinetic energy, with spin. DFT starts from a learned potential's guess (PET-MAD or PET-OMat) where that lies near the starting structure, and from the starting structure too where the guess goes far. A few collinear magnetic orders are tried wherever a moment survives, and the relaxation keeps the starting symmetry unless such an order lowers it. All this is at 0 K, for perfectly ordered crystals, without zero-point energy, spin–orbit coupling, a Hubbard U or long-range dispersion forces. VASP gives the energies, forces and stresses, and our own optimiser moves the atoms and the cell, with the stress corrected for the finite cutoff. In our tests 14 of 17 magnets with up to four atoms gave a result, for 4 to 38 core-hours each, and most larger ones hadn't after three hours on 16 CPUs. Its stress missed its energy's slope by enough to move the volumes of elemental H, Mn and Fe by 4 to 5%, and its forces on Zr were noisy by up to 0.08 eV/Å. Two elements that it doesn't take here converged in it to energies that seem too low by over 0.1 eV per atom, and a compound could do the same.", "caveats": ["In our tests this functional took one or more elements, which it isn't run on, to energies that seem too low by over 0.1 eV per atom. A compound could do the same."]}, "structure": {"cell": {"a": 2.781, "c": 3.663}, "sites": [["Mn", "1a", 0, 0, 0], ["Pt", "1d", 0.5, 0.5, 0.5]], "relaxed_in": "OFR2", "starting_structure": "a measured one from the Crystallography Open Database", "before_relaxation": {"space_group": "P4/mmm", "cell": {"a": 2.83, "c": 3.66}, "sites": [["Mn", "1a", 0, 0, 0], ["Pt", "1d", 0.5, 0.5, 0.5]]}}, "values": {"volume_Å3_per_atom": 14.17, "density_g_per_cm3": 14.65, "formation_energy_eV_per_atom": -0.557, "band_gap_eV": 0.0, "magnetic_order": "antiferromagnetic", "net_spin_moment_μB_per_formula_unit": 0.0, "largest_atomic_spin_moment_μB": 3.75}, "measured": ["Measured at an unlisted temperature: a = 2.830 Å and c = 3.660 Å (Philosophical Magazine, Serie 8 10, 291, 1964; COD 1523307). The relaxed volume is 3.4% smaller."], "notes_on_the_results": {"notes": ["Relaxed MnPt: space group P4/mmm, 2 atoms in the primitive cell, 14.17 Å³ per atom, 14.65 g/cm³", "Neighbours: Mn has 8 Pt at 2.69 Å and 4 Mn at 2.78 Å [cuboctahedron]. Pt has 8 Mn at 2.69 Å and 4 Pt at 2.78 Å [cuboctahedron].", "Formation energy: −0.557 eV per atom, from antiferromagnetic γ-Mn (space group I4/mmm, not its usual form) and fcc Pt (space group Fm-3m).", "Magnetism: antiferromagnetic, with no net moment. Spins are opposed in all of the Mn–Mn pairs at 2.78 Å and in none at 3.66 Å. The spins form alternating (110) layers, 2.0 Å apart. The moments within atomic spheres, whose radii are about 0.4 of each atom's shortest bond and so grow with it, are Mn ±3.75 μB.", "This is the lowest state found from 14 collinear starts. On one structure close to the final one, rougher runs with fewer k-points give the states these energies in meV per Mn, by the share of Mn–Mn pairs that are opposed: this order (all at 2.78 Å and none at 3.66 Å), −353; all at 2.78 Å and all at 3.66 Å, −282; none at 2.78 Å and all at 3.66 Å, −91; half at 2.78 Å and all at 3.66 Å, −46; parallel, 0. With each relaxed and with the full k-points, this state lies 285 meV per Mn below parallel spins.", "Band gap (OFR2): none, so it is a metal. Its electrons could fill whole bands, but these overlap the next by at least 1.63 eV. The density of states at the Fermi level, averaged over about 0.1 eV, is 0.10 per eV per atom."]}, "run_times": {"this_calculation": ["VASP, OFR2 single point, 20 runs (spin-polarised, light settings): from 46 s (2 atoms, 150 k-points) to 9.3 min (2 atoms, 1,600 k-points) on 4 vCPUs, summing to 62 min.", "VASP, OFR2 single point, 2 runs (8 atoms, spin-polarised, light settings): 2.1 min (400 k-points) and 4.2 min (384 k-points) on 16 vCPUs.", "The learned potential PET-OMat, finite-difference Hessian to precondition DFT's relaxation, 5 runs: from 8 s to 10 s (both of those: 4 atoms) on 4 vCPUs (AMD EPYC), summing to 48 s.", "VASP, OFR2 relaxation, 5 runs (spin-polarised): from 7.1 min (4 atoms, 1,936 k-points, 3 steps) to 26 min (2 atoms, 3,564 k-points, 6 steps) on 16 vCPUs, summing to 77 min.", "VASP, OFR2 single point with band energies (4 atoms, 1,936 k-points, bands at 194 k-points, spin-polarised): 5.3 min on 16 vCPUs (AMD EPYC).", "Together these used 28 vCPU-hours."]}}